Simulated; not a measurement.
{"formula": "NaUBr6", "space_group": "C2/c", "property": "band gap", "method": {"name": "HSE06, without phonons or spin–orbit coupling", "program": "dft", "known_error": "We have no test on such magnets, and in our tests on four magnetic dioxides of actinides HSE06 missed the measured gap by 0.3 eV on average."}, "notes": ["Spin–orbit coupling, which is left out, splits a partly filled f shell, and may change this gap markedly.", "Coordinates of k are in the reciprocal axes of the conventional cell.", "The remaining notes are on the crystal's structure and ground state.", "A partly filled 5f shell has several states in r²SCAN, and a calculation can end in one that is up to 0.1 eV per atom above the lowest, with another gap and another ranking of the magnetic orders.", "The ground state's moments on uranium are the spins alone, without the orbital moments that spin–orbit coupling brings. The real moments on uranium, and their order, may be quite different, or they may vanish.", "r²SCAN puts the filled 5f levels of uranium too high and the empty ones too low, so the real gap may be much wider than r²SCAN's, as it was by 1.5 to 2 eV in our tests of three dioxides.", "r²SCAN+rVV10 can choose the wrong magnetic order, or give one to a crystal that really has none."], "values": {"band_gap_eV": 2.98, "gap_type": "direct", "valence_top_at": "zone-boundary point k = (0, 1, 0)", "conduction_bottom_at": "zone-boundary point k = (0, 1, 0)", "least_direct_gap_eV": 2.98, "band_gap_with_spin_orbit_eV": null}, "structure": {"cell": {"a": 7.055, "b": 12.137, "c": 12.81, "beta": 100.75}, "sites": [["Na", "4e", 0, 0.0825, 0.25], ["U", "4e", 0, 0.417, 0.25], ["Br", "8f", 0.1186, 0.2627, 0.1254], ["Br", "8f", 0.1113, 0.4245, 0.6282], ["Br", "8f", 0.1484, 0.0855, 0.6237]], "relaxed_in": "r²SCAN+rVV10", "starting_structure": "a guess, made by putting other elements into another crystal's structure, and relaxing or resizing it with learned potentials"}, "ground_state": {"method": "r²SCAN+rVV10", "program": "dft", "energy_above_hull_meV_per_atom": 0, "band_gap_eV": 1.63, "band_gap_with_spin_orbit_eV": 1.37, "magnetic_order": "antiferromagnetic"}, "notes_on_the_results": {"notes": ["The conduction bands are as low at the zone-boundary point k = (0.5, 0.5, 0), to within 0.01 eV.", "HSE06 with spin–orbit coupling isn't set up here for magnets. The change that the coupling makes in r²SCAN+rVV10 would leave a gap of 2.72 eV, but what it does to this partly filled shell there needn't hold in HSE06."]}, "run_times": {"this_property": ["HSE06 single point with band energies (16 atoms, 18 k-points, bands at 4 k-points, spin-polarised): 4.7 min on 16 vCPUs (AMD EPYC).", "HSE06 single point with band energies (16 atoms, 18 k-points, bands at 4 k-points, spin-polarised): 2.5 min on 32 vCPUs (AMD EPYC).", "PBEsol+U single point, 2 runs (16 atoms, 9 k-points, spin-polarised): 13 to 16 s each on 4 vCPUs (AMD EPYC).", "PBEsol+U search for the lowest filling of the orbitals (16 atoms, 9 k-points, spin-polarised, light settings): 42 s on 4 vCPUs (AMD EPYC).", "Together these used 2.7 vCPU-hours."]}}